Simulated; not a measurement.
{"formula": "BaZnS2", "space_group": "Pnma", "property": "band gap under pressure", "method": {"name": "r²SCAN+rVV10, from cells of slightly less and more volume with the shape and atoms relaxed, at 0 K", "program": "dft", "known_error": "In our tests of r²SCAN on nine mostly stiff crystals without moments, the gap's dE/d ln V was on average 1.0 eV from the measured one and its dE/dP 7 meV per GPa, though a soft crystal's error per GPa can be many times that."}, "notes": ["The remaining notes are on the crystal's structure and ground state.", "The gap in r²SCAN+rVV10 is typically 20 to 30% too narrow, by our tests."], "caution": "The crystal's structure or ground state is in some doubt; see the notes after the results.", "values": {"gap_slope_with_pressure_meV_per_GPa": -61.5, "gap_slope_with_log_volume_eV": 2.93, "least_direct_gap_slope_with_log_volume_eV": 2.89, "hydrostatic_bulk_modulus_GPa": 47.6}, "structure": {"cell": {"a": 6.902, "b": 4.039, "c": 14.759}, "sites": [["Ba", "4c", 0.0511, 0.25, 0.1559], ["Zn", "4c", 0.3909, 0.25, 0.9362], ["S", "4c", 0.2206, 0.25, 0.5179], ["S", "4c", 0.2723, 0.25, 0.7955]], "relaxed_in": "r²SCAN+rVV10", "starting_structure": "a calculated one from the Alexandria database"}, "ground_state": {"method": "r²SCAN+rVV10", "program": "dft", "energy_above_hull_meV_per_atom": 64, "band_gap_eV": 2.57, "magnetic_order": "none"}, "notes_on_the_results": {"notes": ["With 2% less and more volume (steps of 0.02 in ln V), and the shape and atoms relaxed, the pressure changes by +0.99 and −0.91 GPa, which is a bulk modulus of 47.6 GPa. Each 1% of volume changes a by 0.47%, b by 0.30% and c by 0.22%.", "The r²SCAN+rVV10 gap changes by −57 meV when squeezed and by +60 meV when stretched, so dE/d ln V is 2.93 eV and dE/dP is −61.5 meV per GPa.", "The least direct gap changes by −56 meV when squeezed and by +59 meV when stretched, so its dE/d ln V is 2.89 eV and its dE/dP is −60.6 meV per GPa.", "The remaining notes are on the crystal's structure and ground state.", "Another structure of this formula, one from OQMD in space group Pnma too but with its atoms arranged differently, lies 37 meV per atom below the crystal."]}, "run_times": {"this_property": ["r²SCAN+rVV10 relaxation in a fixed cell, 6 runs (16 atoms, 96 k-points): from 9 s (2 steps) to 38 s (3 steps) on 16 vCPUs, summing to 1.8 min.", "r²SCAN+rVV10 single point with band energies, 3 runs (16 atoms, 24 k-points, bands at 34 k-points): 6 to 11 s each on 16 vCPUs (AMD EPYC), summing to 24 s.", "Together these used 36 vCPU-minutes."]}}